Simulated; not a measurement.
{"formula": "AgCoRhF6", "space_group": "P312", "property": "band gap", "method": {"name": "HSE06, without phonons or spin–orbit coupling", "program": "dft", "known_error": "In our tests on 44 magnetic insulators of 3d metals, HSE06 missed the measured gap, mostly an edge of absorption, by 0.7 eV on average, and was usually too wide."}, "notes": ["Excitations within a partly filled d shell can absorb light far below this gap.", "The remaining notes are on the crystal's structure and ground state.", "r²SCAN+U can choose the wrong magnetic order, or give one to a crystal that really has none."], "caution": "The crystal's structure or ground state is in some doubt; see the notes after the results.", "structure": {"cell": {"a": 5.348, "c": 5.122}, "sites": [["Ag", "1a", 0, 0, 0], ["Co", "1d", "1/3", "2/3", 0.5], ["Rh", "1f", "2/3", "1/3", 0.5], ["F", "6l", 0.3605, 0.0088, 0.7062]], "relaxed_in": "r²SCAN+U (U = 2.3 eV on Co)", "starting_structure": "a calculated one from the Alexandria database"}, "values": {"band_gap_eV": 3.75, "gap_type": "direct", "valence_top_at": "L", "conduction_bottom_at": "L", "least_direct_gap_eV": 3.75, "sizes_of_the_largest_moments_within_atomic_spheres_μB": {"Co": 2.66}}, "ground_state": {"method": "r²SCAN+U", "program": "dft", "energy_above_hull_meV_per_atom": 24, "band_gap_eV": 2.12, "magnetic_order": "ferromagnetic", "kind_of_order_is_decided_in_this_method": false}, "notes_on_the_results": {"notes": ["Both edges belong to the minority spin.", "The remaining notes are on the crystal's structure and ground state.", "The magnetic order is undecided, since the lowest states are too close to rank with confidence."]}, "run_times": {"this_property": ["HSE06 single point with band energies (9 atoms, 4×4×4 k-mesh, bands at 2 k-points, spin-polarised): 47 s on 16 vCPUs (AMD EPYC)."]}}